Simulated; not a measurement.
{"formula": "ZrSb2", "space_group": "Pnnm", "property": "surface energy and work function", "of": {"face": "(0 1 0)", "terminations": ["half a plane of Sb, with Sb at 0.67 Å and Zr at 1.44 Å beneath it as cut", "half a plane of Sb, with Sb at 0.86 Å and Sb at 1.44 Å beneath it as cut"]}, "method": {"name": "r²SCAN on a slab", "program": "dft", "known_error": "In our r²SCAN tests, work functions were 0.2 eV too low on average and up to 0.7 (37 faces of 16 crystals), and five elements' mean surface energies within 21% of measurement; compounds' are untested."}, "notes": ["The surface stress is rough: in our test on one face of a metal, it went from 0.8 to 1.9 N/m with the mesh and the thickness.", "The cut leaves half of one plane on each side, and a face that ends in a whole plane can have very different values.", "The cut breaks 15.2 Zr–Sb (2.96 to 3.06 Å) and 6.3 Sb–Sb (3.09 to 3.10 Å) bonds per nm², for the two new faces together.", "The slab's two sides differ, so its energy and stress are their means, and any pair of numbers is in the order of the terminations.", "The slab is bare and stoichiometric. A learned potential (PET-OMat) chose its cut and starting positions, from which r²SCAN relaxed it, with its middle held. A reconstruction may have been missed, and no other thickness was tried.", "The values leave out spin–orbit coupling."], "structure": {"cell": {"a": 10.059, "b": 15.064, "c": 3.924}, "sites": [["Zr", "4g", 0.0198, 0.2509, 0], ["Zr", "4g", 0.1689, 0.5071, 0], ["Sb", "4g", 0.1163, 0.0582, 0], ["Sb", "4g", 0.2714, 0.6978, 0], ["Sb", "4g", 0.3366, 0.3408, 0], ["Sb", "4g", 0.4883, 0.8976, 0]], "relaxed_in": "r²SCAN", "starting_structure": "a measured one from the Crystallography Open Database", "slab": {"atoms": 48, "thickness_A": 15.1, "surface_cell": {"a": 7.85, "b": 10.06, "gamma": 90.0}}}, "values": {"mean_surface_energy_J_per_m2": 0.94, "work_function_eV": [4.64, 4.61], "mean_tensile_surface_stress_averaged_over_directions_N_per_m": 1.3, "outer_atoms_move_out_from_slab_middle_A": [{"Sb": -0.01}, {"Sb": -0.04}]}, "ground_state": {"method": "r²SCAN", "program": "dft", "energy_above_hull_meV_per_atom": 0, "magnetic_order": "none"}, "notes_on_the_results": {"notes": ["Another cut of this face gives 0.91 J/m², as the mean of its two sides."]}, "run_times": {"this_property": ["The learned potential PET-OMat, first guess at the structure, which DFT may not use (24 atoms): 8 s on 4 vCPUs (AMD EPYC).", "The learned potential PET-OMat, screening and relaxations of candidate slabs, 4 runs: from 70 s (at most 112 atoms, 1 face) to 5.3 min (at most 112 atoms, 13 faces) on 16 vCPUs (AMD EPYC), summing to 11 min.", "r²SCAN relaxation in a fixed cell, 5 runs (cell with vacuum): from 50 s (24 atoms, 40 k-points, 5 steps) to 3.4 min (48 atoms, 20 k-points, 8 steps) on 16 vCPUs (AMD EPYC), summing to 10 min.", "r²SCAN single point, 9 runs: from 49 s (24 atoms, 420 k-points) to 97 s (48 atoms, 42 k-points, cell with vacuum) on 16 vCPUs (AMD EPYC), summing to 10 min.", "Together these used 8.4 vCPU-hours.", "These runs were for 5 cuts of its faces together."]}}